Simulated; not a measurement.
{"formula": "ZnBe3O4", "space_group": "I-42m", "property": "surface energy and band edges", "of": {"face": "(1 0 3)", "terminations": ["half a plane of O, with Zn at 0.29 Å beneath it as cut", "half a plane of O, with Be at 0.26 Å beneath it as cut"]}, "method": {"name": "r²SCAN on a slab, with HSE06 for the band edges that are marked so", "program": "dft", "known_error": "In our tests on ten faces, ionisation energies were on average 0.4 eV off in HSE06 and 0.8 in r²SCAN, and up to 1.1 and 1.7 too low (MgO), and seven faces' affinities 0.3 and 0.4 eV off on average, and up to 0.9 and 1.2; the surface energy is untested."}, "notes": ["The band edges are the crystal's own, and leave out the face's states in the gap, which either side may hold.", "The cut leaves half of one plane on each side, and a face that ends in a whole plane can have very different values.", "The cut breaks 15.6 Be–O (1.65 to 1.68 Å) and 5.2 Zn–O (1.92 Å) bonds per nm², for the two new faces together.", "The slab's two sides differ, so its energy and stress are their means, and any pair of numbers is in the order of the terminations.", "The slab is bare and stoichiometric. A learned potential (PET-OMat) chose its cut and starting positions, from which r²SCAN relaxed it, with its middle held. A reconstruction may have been missed.", "The remaining notes are on the crystal's structure and ground state.", "The gap in r²SCAN is typically 20 to 30% too narrow, by our tests."], "values": {"mean_surface_energy_J_per_m2": 1.79, "ionisation_energy_eV": [6.83, 7.19], "electron_affinity_eV": [1.68, 2.03], "ionisation_energy_hse06_eV": [7.57, 8.03], "electron_affinity_hse06_eV": [1.2, 1.66], "filled_surface_states_above_valence_top_eV": 0.69, "empty_surface_states_below_conduction_bottom_eV": 1.1, "mean_tensile_surface_stress_averaged_over_directions_N_per_m": 1.4, "outer_atoms_move_out_from_slab_middle_A": [{"O": 0.22}, {"O": -0.03}]}, "structure": {"cell": {"a": 4.021, "c": 7.839}, "sites": [["Zn", "2a", 0, 0, 0], ["Be", "2b", 0, 0, 0.5], ["Be", "4d", 0, 0.5, 0.25], ["O", "8i", 0.2209, 0.2209, 0.3631]], "relaxed_in": "r²SCAN", "starting_structure": "a calculated one from the Materials Project", "slab": {"atoms": 128, "thickness_A": 17.5, "surface_cell": {"a": 7.47, "b": 8.04, "gamma": 74.4}}}, "ground_state": {"method": "r²SCAN", "program": "dft", "energy_above_hull_meV_per_atom": 83, "magnetic_order": "none"}, "notes_on_the_results": {"notes": ["Relaxing forms new Be–O bonds of 1.70 Å in place of severed ones.", "Another cut of this face gives 1.72 J/m², as the mean of its two sides."]}, "run_times": {"this_property": ["The learned potential PET-OMat, first guess at the structure, which DFT may not use (8 atoms): 9 s on 4 vCPUs (Intel Xeon).", "The learned potential PET-OMat, screening and relaxations of candidate slabs, 3 runs (at most 128 atoms): from 80 s (1 face) to 7.0 min (12 faces) on 16 vCPUs (AMD EPYC), summing to 10 min.", "r²SCAN relaxation in a fixed cell, 2 runs (cell with vacuum): 19 s (32 atoms, 16 k-points, 4 steps) and 79 s (64 atoms, 8 k-points, 5 steps) on 4 vCPUs (Intel Xeon).", "r²SCAN relaxation in a fixed cell, 6 runs (cell with vacuum): from 23 s to 67 s (both of those: 80 atoms, 6 k-points, 5 steps) on 16 vCPUs (AMD EPYC), summing to 4.6 min.", "r²SCAN single point, 7 runs: from 6 s (8 atoms, 225 k-points) to 46 s (64 atoms, 10 k-points, cell with vacuum) on 4 vCPUs, summing to 2.5 min.", "r²SCAN single point, 13 runs: from 14 s (80 atoms, 4 k-points, cell with vacuum) to 3.9 min (128 atoms, 56 k-points, cell with vacuum) on 16 vCPUs (AMD EPYC), summing to 9.8 min.", "r²SCAN single point with band energies, 4 runs (cell with vacuum): from 22 s (48 atoms, 25 k-points, bands at 24 k-points) to 97 s (128 atoms, 9 k-points, bands at 20 k-points) on 16 vCPUs (AMD EPYC), summing to 4.5 min.", "r²SCAN single point with band energies, 2 runs (8 atoms, bands at 1 k-point): 5 s (75 k-points) and 5 s (5×5×5 k-mesh) on 4 vCPUs (AMD EPYC).", "HSE06 single point with band energies (8 atoms, 75 k-points, bands at 1 k-point): 6 s on 16 vCPUs (AMD EPYC).", "HSE06 single point, 4 runs (cell with vacuum): from 21 s (32 atoms, 9 k-points) to 64 s (80 atoms, 4 k-points) on 16 vCPUs (AMD EPYC), summing to 3.3 min.", "Together these used 9.0 vCPU-hours.", "These runs were for 4 cuts of its faces together."]}}